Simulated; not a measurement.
{"material": "amorphous Ta₀.₅Y₀.₅O₁.₂₂N₀.₅₂ on GaN", "family": "amorphous insulators on GaN and silicon carbide", "design": {"channel": "GaN", "host": "Ta", "guest": "Y", "share": 0.5, "nitrogen": 0.3}, "what": "one periodic stack of amorphous Ta₀.₅Y₀.₅O₁.₂₂N₀.₅₂ and GaN(0001), with two interfaces", "formula": "Ga120Ta19Y19H18N142O52", "method": "Quenched from the melt with the learned potential PET-MAD, and partly relaxed in r²SCAN with the channel's inner planes held. The barriers use this stack's line-up, HSE06 edges for the channel, and dielectric-dependent PBE0 edges for the vibrating glass. The channel is two mirrored halves, whose backs are capped with hydrogen and face each other across a gap.", "check_against_measurements": {"summary": "Barriers for holes were compared with 18 photoemission values from three groups, mostly of simple oxides on GaN. A change of insulator within one group's values was 0.63 eV off, against 1.03 eV for predicting no change, but among the metal oxides alone it was hardly better than predicting no change. Barriers for electrons failed the same check (1.6 eV off, no better than no change), and oxynitrides, the interface's own dipole and the other properties are unchecked.", "properties": {"barrier for holes": {"bar": "missed, with an error in a change of 0.63 eV, where 0.5 was allowed and predicting no change gives 1.03", "least_change_taken_as_resolved": "0.65 eV"}}, "failed": {"barrier for electrons": "an error in a change of 1.63 eV, against a bar of 0.50 and 1.60 for predicting no change"}}, "known_limit": "Against 12 measured cases on GaN and SiC, ten of this method's conduction edges were within about 0.8 eV, as often high as low. MgO's was about 3 eV too low, and that of an oxide of Al and Ti 1.5 eV too high. So a change in the barrier for electrons between insulators was no better than predicting none.", "caveats": ["By our own rule, a cell is partly crystallised if its cations' strongest Bragg peak is over half a perfect crystal's. Glassy ones have 0.15 to 0.4 of it, and some lie between.", "The hybrid's gaps of these glasses can miss those of real films by about 2 eV either way. Silica's is 9.9 eV against a measured 8.9 (Afanas'ev and Stesmans, 2000), and MgO's barriers on GaN are 2.3 eV for holes and 0.1 for electrons, against a measured 1.2 and 2.8 (Supardan and colleagues, 2019)."], "against_photoemission": "This very pair wasn't compared. In the check's Ta₂O₅ on GaN, the insulator's conduction edge over the channel's valence edge is 0.78 eV above one group's measured value, and the barrier for holes is 0.44 eV above one group's measured value. Nitrogen moves the valence edge, and this design may miss by another amount.", "quench_ps": 13.8, "partly_crystallised": false, "strongest_bragg_peak_of_the_cations": 0.24, "barriers_ev": {"electrons": 1.524, "holes": -0.519}, "r2scan_gap_at_one_k_point_ev": 1.183, "largest_force_left_ev_angstrom": 0.107, "structure_from_learned_potential": {"lattice_angstrom": [[9.567, 5.524, 0.0], [-9.567, 5.524, 0.0], [0.0, 0.0, 46.514]], "sites_fractional": [["Ga", 0.9953, 0.4966, 0.6029], ["Ga", 0.1604, 0.8299, 0.6003], ["Ga", 0.9868, 0.9923, 0.609], ["Ga", 0.1579, 0.3295, 0.6056], ["Ga", 0.3269, 0.6613, 0.6037], ["Ga", 0.3278, 0.165, 0.596], ["Ga", 0.4968, 0.5017, 0.6024], ["Ga", 0.6633, 0.8313, 0.6018], ["Ga", 0.4955, 0.9967, 0.6013], ["Ga", 0.6648, 0.333, 0.6024], ["Ga", 0.8283, 0.663, 0.6018], ["Ga", 0.8247, 0.1657, 0.6016], ["N", 0.1623, 0.6626, 0.5887], ["N", 0.3286, 0.9985, 0.5887], ["N", 0.157, 0.1608, 0.5921], ["N", 0.3251, 0.492, 0.5902], ["N", 0.4941, 0.8286, 0.5884], ["N", 0.4964, 0.332, 0.5893], ["N", 0.6638, 0.6655, 0.5884], ["N", 0.8303, 0.0001, 0.5897], ["N", 0.6588, 0.1651, 0.5884], ["N", 0.8303, 0.4972, 0.5883], ["N", 0.9933, 0.8353, 0.5898], ["N", 0.9965, 0.3314, 0.5892], ["Ga", 0.1664, 0.6652, 0.5471], ["Ga", 0.3332, 0.9985, 0.5461], ["Ga", 0.1623, 0.1657, 0.5477], ["Ga", 0.3318, 0.4989, 0.5479], ["Ga", 0.4993, 0.832, 0.547], ["Ga", 0.5015, 0.3349, 0.5465], ["Ga", 0.6668, 0.667, 0.5468], ["Ga", 0.8335, 0.9998, 0.5478], ["Ga", 0.6662, 0.1667, 0.5468], ["Ga", 0.8339, 0.5, 0.5469], ["Ga", 0.9983, 0.8345, 0.5477], ["Ga", 0.0, 0.3337, 0.5474], ["N", 0.0, 0.5, 0.5336], ["N", 0.1667, 0.8333, 0.5336], ["N", 0.0, 0.0, 0.5336], ["N", 0.1667, 0.3333, 0.5336], ["N", 0.3333, 0.6667, 0.5336], ["N", 0.3333, 0.1667, 0.5336], ["N", 0.5, 0.5, 0.5336], ["N", 0.6667, 0.8333, 0.5336], ["N", 0.5, 0.0, 0.5336], ["N", 0.6667, 0.3333, 0.5336], ["N", 0.8333, 0.6667, 0.5336], ["N", 0.8333, 0.1667, 0.5336], ["Ga", 0.0, 0.5, 0.4915], ["Ga", 0.1667, 0.8333, 0.4915], ["Ga", 0.0, 0.0, 0.4915], ["Ga", 0.1667, 0.3333, 0.4915], ["Ga", 0.3333, 0.6667, 0.4915], ["Ga", 0.3333, 0.1667, 0.4915], ["Ga", 0.5, 0.5, 0.4915], ["Ga", 0.6667, 0.8333, 0.4915], ["Ga", 0.5, 0.0, 0.4915], ["Ga", 0.6667, 0.3333, 0.4915], ["Ga", 0.8333, 0.6667, 0.4915], ["Ga", 0.8333, 0.1667, 0.4915], ["N", 0.1667, 0.6667, 0.4778], ["N", 0.3333, 1.0, 0.4778], ["N", 0.1667, 0.1667, 0.4778], ["N", 0.3333, 0.5, 0.4778], ["N", 0.5, 0.8333, 0.4778], ["N", 0.5, 0.3333, 0.4778], ["N", 0.6667, 0.6667, 0.4778], ["N", 0.8333, 1.0, 0.4778], ["N", 0.6667, 0.1667, 0.4778], ["N", 0.8333, 0.5, 0.4778], ["N", 0.0, 0.8333, 0.4778], ["N", 1.0, 0.3333, 0.4778], ["Ga", 0.1667, 0.6667, 0.4357], ["Ga", 0.3333, 1.0, 0.4357], ["Ga", 0.1667, 0.1667, 0.4357], ["Ga", 0.3333, 0.5, 0.4357], ["Ga", 0.5, 0.8333, 0.4357], ["Ga", 0.5, 0.3333, 0.4357], ["Ga", 0.6667, 0.6667, 0.4357], ["Ga", 0.8333, 1.0, 0.4357], ["Ga", 0.6667, 0.1667, 0.4357], ["Ga", 0.8333, 0.5, 0.4357], ["Ga", 0.0, 0.8333, 0.4357], ["Ga", 1.0, 0.3333, 0.4357], ["N", 0.0, 0.5, 0.4219], ["N", 0.1667, 0.8333, 0.4219], ["N", 0.0, 0.0, 0.4219], ["N", 0.1667, 0.3333, 0.4219], ["N", 0.3333, 0.6667, 0.4219], ["N", 0.3333, 0.1667, 0.4219], ["N", 0.5, 0.5, 0.4219], ["N", 0.6667, 0.8333, 0.4219], ["N", 0.5, 0.0, 0.4219], ["N", 0.6667, 0.3333, 0.4219], ["N", 0.8333, 0.6667, 0.4219], ["N", 0.8333, 0.1667, 0.4219], ["Ga", 0.0, 0.5, 0.3799], ["Ga", 0.1667, 0.8333, 0.3799], ["Ga", 0.0, 0.0, 0.3799], ["Ga", 0.1667, 0.3333, 0.3799], ["Ga", 0.3333, 0.6667, 0.3799], ["Ga", 0.3333, 0.1667, 0.3799], ["Ga", 0.5, 0.5, 0.3799], ["Ga", 0.6667, 0.8333, 0.3799], ["Ga", 0.5, 0.0, 0.3799], ["Ga", 0.6667, 0.3333, 0.3799], ["Ga", 0.8333, 0.6667, 0.3799], ["Ga", 0.8333, 0.1667, 0.3799], ["N", 0.1667, 0.6667, 0.3661], ["N", 0.3333, 1.0, 0.3661], ["N", 0.1667, 0.1667, 0.3661], ["N", 0.3333, 0.5, 0.3661], ["N", 0.5, 0.8333, 0.3661], ["N", 0.5, 0.3333, 0.3661], ["N", 0.6667, 0.6667, 0.3661], ["N", 0.8333, 1.0, 0.3661], ["N", 0.6667, 0.1667, 0.3661], ["N", 0.8333, 0.5, 0.3661], ["N", 0.0, 0.8333, 0.3661], ["N", 1.0, 0.3333, 0.3661], ["H", 0.3333, 1.0, 0.3442], ["H", 0.1667, 0.1667, 0.3442], ["H", 0.3333, 0.5, 0.3442], ["H", 0.5, 0.8333, 0.3442], ["H", 0.6667, 0.6667, 0.3442], ["H", 0.6667, 0.1667, 0.3442], ["H", 0.8333, 0.5, 0.3442], ["H", 0.0, 0.8333, 0.3442], ["H", 1.0, 0.3333, 0.3442], ["Ga", 0.9923, 0.492, 0.9971], ["Ga", 0.1713, 0.8335, 0.9975], ["Ga", 0.0031, 0.9988, 0.002], ["Ga", 0.1636, 0.3298, 0.9969], ["Ga", 0.3319, 0.6651, 0.0074], ["Ga", 0.3376, 0.1652, 0.9968], ["Ga", 0.4978, 0.5001, 0.0], ["Ga", 0.6677, 0.8311, 0.001], ["Ga", 0.5009, 0.9972, 0.998], ["Ga", 0.6658, 0.3299, 0.0092], ["Ga", 0.8273, 0.6598, 0.9973], ["Ga", 0.8372, 0.163, 0.9974], ["N", 0.1615, 0.6617, 0.0127], ["N", 0.3361, 0.9996, 0.0135], ["N", 0.1726, 0.1687, 0.0129], ["N", 0.3282, 0.495, 0.0137], ["N", 0.4997, 0.8325, 0.0145], ["N", 0.4984, 0.3331, 0.0141], ["N", 0.6652, 0.6631, 0.0141], ["N", 0.8345, 0.9986, 0.0141], ["N", 0.67, 0.1626, 0.013], ["N", 0.8323, 0.4997, 0.0148], ["N", 0.9988, 0.8266, 0.0124], ["N", 0.9991, 0.3293, 0.0128], ["Ga", 0.1639, 0.6664, 0.0558], ["Ga", 0.3335, 0.0002, 0.055], ["Ga", 0.1683, 0.1676, 0.0551], ["Ga", 0.332, 0.4972, 0.0564], ["Ga", 0.5015, 0.8349, 0.0567], ["Ga", 0.4972, 0.3327, 0.0566], ["Ga", 0.6673, 0.6662, 0.0557], ["Ga", 0.8339, 0.0004, 0.0559], ["Ga", 0.6675, 0.1635, 0.0563], ["Ga", 0.8357, 0.5028, 0.0567], ["Ga", 0.9999, 0.832, 0.055], ["Ga", 0.0001, 0.3327, 0.0547], ["N", 0.0, 0.5, 0.0696], ["N", 0.1667, 0.8333, 0.0696], ["N", 0.0, 0.0, 0.0696], ["N", 0.1667, 0.3333, 0.0696], ["N", 0.3333, 0.6667, 0.0696], ["N", 0.3333, 0.1667, 0.0696], ["N", 0.5, 0.5, 0.0696], ["N", 0.6667, 0.8333, 0.0696], ["N", 0.5, 0.0, 0.0696], ["N", 0.6667, 0.3333, 0.0696], ["N", 0.8333, 0.6667, 0.0696], ["N", 0.8333, 0.1667, 0.0696], ["Ga", 0.0, 0.5, 0.1117], ["Ga", 0.1667, 0.8333, 0.1117], ["Ga", 0.0, 0.0, 0.1117], ["Ga", 0.1667, 0.3333, 0.1117], ["Ga", 0.3333, 0.6667, 0.1117], ["Ga", 0.3333, 0.1667, 0.1117], ["Ga", 0.5, 0.5, 0.1117], ["Ga", 0.6667, 0.8333, 0.1117], ["Ga", 0.5, 0.0, 0.1117], ["Ga", 0.6667, 0.3333, 0.1117], ["Ga", 0.8333, 0.6667, 0.1117], ["Ga", 0.8333, 0.1667, 0.1117], ["N", 0.1667, 0.6667, 0.1254], ["N", 0.3333, 1.0, 0.1254], ["N", 0.1667, 0.1667, 0.1254], ["N", 0.3333, 0.5, 0.1254], ["N", 0.5, 0.8333, 0.1254], ["N", 0.5, 0.3333, 0.1254], ["N", 0.6667, 0.6667, 0.1254], ["N", 0.8333, 1.0, 0.1254], ["N", 0.6667, 0.1667, 0.1254], ["N", 0.8333, 0.5, 0.1254], ["N", 0.0, 0.8333, 0.1254], ["N", 1.0, 0.3333, 0.1254], ["Ga", 0.1667, 0.6667, 0.1675], ["Ga", 0.3333, 1.0, 0.1675], ["Ga", 0.1667, 0.1667, 0.1675], ["Ga", 0.3333, 0.5, 0.1675], ["Ga", 0.5, 0.8333, 0.1675], ["Ga", 0.5, 0.3333, 0.1675], ["Ga", 0.6667, 0.6667, 0.1675], ["Ga", 0.8333, 1.0, 0.1675], ["Ga", 0.6667, 0.1667, 0.1675], ["Ga", 0.8333, 0.5, 0.1675], ["Ga", 0.0, 0.8333, 0.1675], ["Ga", 1.0, 0.3333, 0.1675], ["N", 0.0, 0.5, 0.1813], ["N", 0.1667, 0.8333, 0.1813], ["N", 0.0, 0.0, 0.1813], ["N", 0.1667, 0.3333, 0.1813], ["N", 0.3333, 0.6667, 0.1813], ["N", 0.3333, 0.1667, 0.1813], ["N", 0.5, 0.5, 0.1813], ["N", 0.6667, 0.8333, 0.1813], ["N", 0.5, 0.0, 0.1813], ["N", 0.6667, 0.3333, 0.1813], ["N", 0.8333, 0.6667, 0.1813], ["N", 0.8333, 0.1667, 0.1813], ["Ga", 0.0, 0.5, 0.2233], ["Ga", 0.1667, 0.8333, 0.2233], ["Ga", 0.0, 0.0, 0.2233], ["Ga", 0.1667, 0.3333, 0.2233], ["Ga", 0.3333, 0.6667, 0.2233], ["Ga", 0.3333, 0.1667, 0.2233], ["Ga", 0.5, 0.5, 0.2233], ["Ga", 0.6667, 0.8333, 0.2233], ["Ga", 0.5, 0.0, 0.2233], ["Ga", 0.6667, 0.3333, 0.2233], ["Ga", 0.8333, 0.6667, 0.2233], ["Ga", 0.8333, 0.1667, 0.2233], ["N", 0.1667, 0.6667, 0.2371], ["N", 0.3333, 1.0, 0.2371], ["N", 0.1667, 0.1667, 0.2371], ["N", 0.3333, 0.5, 0.2371], ["N", 0.5, 0.8333, 0.2371], ["N", 0.5, 0.3333, 0.2371], ["N", 0.6667, 0.6667, 0.2371], ["N", 0.8333, 1.0, 0.2371], ["N", 0.6667, 0.1667, 0.2371], ["N", 0.8333, 0.5, 0.2371], ["N", 0.0, 0.8333, 0.2371], ["N", 1.0, 0.3333, 0.2371], ["H", 0.3333, 1.0, 0.259], ["H", 0.1667, 0.1667, 0.259], ["H", 0.3333, 0.5, 0.259], ["H", 0.5, 0.8333, 0.259], ["H", 0.6667, 0.6667, 0.259], ["H", 0.6667, 0.1667, 0.259], ["H", 0.8333, 0.5, 0.259], ["H", 0.0, 0.8333, 0.259], ["H", 1.0, 0.3333, 0.259], ["N", 0.3378, 0.6601, 0.644], ["Y", 0.694, 0.4877, 0.8684], ["N", 0.8212, 0.1931, 0.6418], ["Y", 0.0165, 0.3205, 0.7442], ["O", 0.5248, 0.3577, 0.6882], ["Ta", 0.492, 0.8264, 0.6572], ["O", 0.0646, 0.7973, 0.7503], ["O", 0.131, 0.579, 0.8299], ["N", 0.8433, 0.442, 0.8968], ["O", 0.953, 0.2896, 0.8488], ["O", 0.4824, 0.0216, 0.7325], ["O", 0.7792, 0.0144, 0.6903], ["Y", 0.3802, 0.6239, 0.7536], ["O", 0.2862, 0.4479, 0.8952], ["O", 0.6777, 0.3468, 0.6422], ["O", 0.4162, 0.3401, 0.7503], ["Y", 0.1603, 0.7503, 0.8606], ["Y", 0.4975, 0.2309, 0.7268], ["O", 0.3931, 0.8057, 0.8587], ["O", 0.832, 0.505, 0.6863], ["N", 0.5148, 1.0, 0.9578], ["Y", 0.1826, 0.5004, 0.677], ["N", 0.0166, 0.7706, 0.8192], ["O", 0.2729, 0.9704, 0.8411], ["O", 0.227, 0.4733, 0.7196], ["Y", 0.9965, 0.8219, 0.939], ["O", 0.9729, 0.2551, 0.9046], ["O", 0.5159, 0.7452, 0.9094], ["Ta", 0.5071, 0.7853, 0.8246], ["O", 0.1527, 0.157, 0.9093], ["O", 0.6792, 0.4586, 0.7367], ["N", 0.9543, 0.0012, 0.6497], ["O", 0.1345, 0.6667, 0.6895], ["O", 0.6558, 0.8234, 0.9624], ["Y", 0.2588, 0.8523, 0.7196], ["Ta", 0.791, 0.3212, 0.6706], ["N", 0.8062, 0.6397, 0.9563], ["O", 0.2441, 0.0461, 0.7244], ["O", 0.0172, 0.0071, 0.9618], ["Y", 0.1201, 0.6741, 0.7867], ["N", 0.6992, 0.6813, 0.6917], ["Ta", 0.943, 0.161, 0.6638], ["Y", 0.3536, 0.3331, 0.9301], ["O", 0.5777, 0.4598, 0.9076], ["N", 0.6697, 0.1039, 0.8917], ["O", 0.1408, 0.8123, 0.639], ["O", 0.525, 0.5087, 0.6407], ["Y", 0.1168, 0.2491, 0.8693], ["O", 0.461, 0.5215, 0.7853], ["Y", 0.6359, 0.6614, 0.935], ["Y", 0.7826, 0.9991, 0.7847], ["Y", 0.2597, 0.3011, 0.7837], ["O", 0.4743, 0.8373, 0.697], ["O", 0.3777, 0.73, 0.796], ["Y", 0.6639, 0.9739, 0.9302], ["O", 0.7519, 0.6664, 0.7694], ["O", 0.0299, 0.806, 0.8912], ["O", 0.4734, 0.5, 0.961], ["Ta", 0.5904, 0.4622, 0.7723], ["O", 0.783, 0.7148, 0.8569], ["N", 0.379, 0.1794, 0.9566], ["N", 0.0282, 0.0283, 0.8497], ["N", 0.6846, 0.2861, 0.8478], ["Ta", 0.3742, 0.641, 0.8841], ["N", 0.1926, 0.8499, 0.957], ["O", 0.8303, 0.6407, 0.6411], ["N", 0.1473, 0.3147, 0.9554], ["O", 0.464, 0.6241, 0.8512], ["O", 0.1216, 0.309, 0.646], ["Ta", 0.8478, 0.8714, 0.6875], ["O", 0.1975, 0.3424, 0.8273], ["Ta", 0.7394, 0.3632, 0.8078], ["O", 0.6512, 0.8302, 0.6415], ["O", 0.3674, 0.0047, 0.9006], ["Ta", 0.0535, 0.3874, 0.8134], ["Ta", 0.1246, 0.9729, 0.8207], ["O", 0.6661, 0.1937, 0.6957], ["Y", 0.8549, 0.6664, 0.729], ["N", 0.5928, 0.2855, 0.7809], ["Ta", 0.0135, 0.146, 0.9368], ["Ta", 0.637, 0.001, 0.7232], ["Y", 0.0776, 0.4639, 0.9259], ["Ta", 0.0925, 0.0011, 0.7499], ["O", 0.9567, 0.2109, 0.7923], ["N", 0.711, 0.5191, 0.8142], ["N", 0.926, 0.4409, 0.7893], ["Y", 0.7508, 0.4257, 0.9402], ["O", 0.9582, 0.3147, 0.6912], ["O", 0.6083, 0.8606, 0.7487], ["N", 0.912, 0.912, 0.7252], ["O", 0.0989, 0.1801, 0.7471], ["O", 0.2469, 0.7101, 0.7491], ["O", 0.8452, 0.1312, 0.9573], ["Ta", 0.0096, 0.6753, 0.6625], ["Ta", 0.8111, 0.2728, 0.8775], ["O", 0.9344, 0.9194, 0.7878], ["O", 0.1759, 0.4534, 0.7775], ["Ta", 0.3604, 0.0064, 0.9409], ["O", 0.7868, 0.135, 0.7449], ["N", 0.8554, 0.9207, 0.9106], ["Y", 0.497, 0.0476, 0.8598], ["N", 0.6804, 0.7978, 0.8123], ["N", 0.2091, 0.0735, 0.7861], ["O", 0.5942, 0.9837, 0.8223], ["O", 0.2025, 0.6379, 0.8953], ["Ta", 0.919, 0.8779, 0.8766], ["O", 0.9905, 0.4991, 0.6435], ["Ta", 0.8108, 0.733, 0.8087], ["O", 0.9848, 0.7975, 0.6869], ["O", 0.4821, 0.9752, 0.6404], ["N", 0.9459, 0.4636, 0.9587], ["Ta", 0.6476, 0.5143, 0.6688]]}, "structure_after_r2scan": {"lattice_angstrom": [[9.567, 5.524, 0.0], [-9.567, 5.524, 0.0], [0.0, 0.0, 46.514]], "sites_fractional": [["Ga", 0.9986, 0.4989, 0.6034], ["Ga", 0.1635, 0.8319, 0.6008], ["Ga", 0.9912, 0.996, 0.6093], ["Ga", 0.1615, 0.3324, 0.6059], ["Ga", 0.3308, 0.6646, 0.6047], ["Ga", 0.3312, 0.1673, 0.5968], ["Ga", 0.5003, 0.5045, 0.603], ["Ga", 0.6675, 0.834, 0.6022], ["Ga", 0.499, 0.9997, 0.602], ["Ga", 0.6681, 0.3354, 0.603], ["Ga", 0.8319, 0.6654, 0.6024], ["Ga", 0.8284, 0.1683, 0.6023], ["N", 0.1656, 0.6647, 0.589], ["N", 0.3318, 0.0006, 0.5889], ["N", 0.1609, 0.1638, 0.5919], ["N", 0.3289, 0.4954, 0.5905], ["N", 0.4979, 0.8317, 0.5887], ["N", 0.4997, 0.3344, 0.5896], ["N", 0.6673, 0.6679, 0.5886], ["N", 0.8338, 0.0028, 0.5898], ["N", 0.6621, 0.1677, 0.5887], ["N", 0.8334, 0.4994, 0.5886], ["N", 0.9968, 0.8374, 0.5899], ["N", 0.9999, 0.334, 0.5893], ["Ga", 0.1667, 0.6653, 0.5475], ["Ga", 0.3335, 0.9988, 0.5464], ["Ga", 0.1627, 0.1659, 0.5481], ["Ga", 0.3321, 0.4993, 0.5483], ["Ga", 0.4996, 0.8322, 0.5474], ["Ga", 0.5019, 0.3352, 0.5469], ["Ga", 0.6672, 0.6673, 0.5472], ["Ga", 0.8338, 0.0002, 0.5481], ["Ga", 0.6665, 0.1669, 0.5471], ["Ga", 0.8342, 0.5003, 0.5472], ["Ga", 0.9986, 0.8346, 0.548], ["Ga", 0.0004, 0.334, 0.5477], ["N", 0.0, 0.5, 0.5336], ["N", 0.1667, 0.8333, 0.5336], ["N", 0.0, 0.0, 0.5336], ["N", 0.1667, 0.3333, 0.5336], ["N", 0.3333, 0.6667, 0.5336], ["N", 0.3333, 0.1667, 0.5336], ["N", 0.5, 0.5, 0.5336], ["N", 0.6667, 0.8333, 0.5336], ["N", 0.5, 0.0, 0.5336], ["N", 0.6667, 0.3333, 0.5336], ["N", 0.8333, 0.6667, 0.5336], ["N", 0.8333, 0.1667, 0.5336], ["Ga", 0.0, 0.5, 0.4915], ["Ga", 0.1667, 0.8333, 0.4915], ["Ga", 0.0, 0.0, 0.4915], ["Ga", 0.1667, 0.3333, 0.4915], ["Ga", 0.3333, 0.6667, 0.4915], ["Ga", 0.3333, 0.1667, 0.4915], ["Ga", 0.5, 0.5, 0.4915], ["Ga", 0.6667, 0.8333, 0.4915], ["Ga", 0.5, 0.0, 0.4915], ["Ga", 0.6667, 0.3333, 0.4915], ["Ga", 0.8333, 0.6667, 0.4915], ["Ga", 0.8333, 0.1667, 0.4915], ["N", 0.1667, 0.6667, 0.4778], ["N", 0.3333, 1.0, 0.4778], ["N", 0.1667, 0.1667, 0.4778], ["N", 0.3333, 0.5, 0.4778], ["N", 0.5, 0.8333, 0.4778], ["N", 0.5, 0.3333, 0.4778], ["N", 0.6667, 0.6667, 0.4778], ["N", 0.8333, 1.0, 0.4778], ["N", 0.6667, 0.1667, 0.4778], ["N", 0.8333, 0.5, 0.4778], ["N", 0.0, 0.8333, 0.4778], ["N", 1.0, 0.3333, 0.4778], ["Ga", 0.1667, 0.6667, 0.4357], ["Ga", 0.3333, 1.0, 0.4357], ["Ga", 0.1667, 0.1667, 0.4357], ["Ga", 0.3333, 0.5, 0.4357], ["Ga", 0.5, 0.8333, 0.4357], ["Ga", 0.5, 0.3333, 0.4357], ["Ga", 0.6667, 0.6667, 0.4357], ["Ga", 0.8333, 1.0, 0.4357], ["Ga", 0.6667, 0.1667, 0.4357], ["Ga", 0.8333, 0.5, 0.4357], ["Ga", 0.0, 0.8333, 0.4357], ["Ga", 1.0, 0.3333, 0.4357], ["N", 0.0, 0.5, 0.4219], ["N", 0.1667, 0.8333, 0.4219], ["N", 0.0, 0.0, 0.4219], ["N", 0.1667, 0.3333, 0.4219], ["N", 0.3333, 0.6667, 0.4219], ["N", 0.3333, 0.1667, 0.4219], ["N", 0.5, 0.5, 0.4219], ["N", 0.6667, 0.8333, 0.4219], ["N", 0.5, 0.0, 0.4219], ["N", 0.6667, 0.3333, 0.4219], ["N", 0.8333, 0.6667, 0.4219], ["N", 0.8333, 0.1667, 0.4219], ["Ga", 0.0, 0.5, 0.3799], ["Ga", 0.1667, 0.8333, 0.3799], ["Ga", 0.0, 0.0, 0.3799], ["Ga", 0.1667, 0.3333, 0.3799], ["Ga", 0.3333, 0.6667, 0.3799], ["Ga", 0.3333, 0.1667, 0.3799], ["Ga", 0.5, 0.5, 0.3799], ["Ga", 0.6667, 0.8333, 0.3799], ["Ga", 0.5, 0.0, 0.3799], ["Ga", 0.6667, 0.3333, 0.3799], ["Ga", 0.8333, 0.6667, 0.3799], ["Ga", 0.8333, 0.1667, 0.3799], ["N", 0.1667, 0.6667, 0.3661], ["N", 0.3333, 1.0, 0.3661], ["N", 0.1667, 0.1667, 0.3661], ["N", 0.3333, 0.5, 0.3661], ["N", 0.5, 0.8333, 0.3661], ["N", 0.5, 0.3333, 0.3661], ["N", 0.6667, 0.6667, 0.3661], ["N", 0.8333, 1.0, 0.3661], ["N", 0.6667, 0.1667, 0.3661], ["N", 0.8333, 0.5, 0.3661], ["N", 0.0, 0.8333, 0.3661], ["N", 1.0, 0.3333, 0.3661], ["H", 0.3333, 1.0, 0.3442], ["H", 0.1667, 0.1667, 0.3442], ["H", 0.3333, 0.5, 0.3442], ["H", 0.5, 0.8333, 0.3442], ["H", 0.6667, 0.6667, 0.3442], ["H", 0.6667, 0.1667, 0.3442], ["H", 0.8333, 0.5, 0.3442], ["H", 0.0, 0.8333, 0.3442], ["H", 1.0, 0.3333, 0.3442], ["Ga", 0.9941, 0.4939, 0.9972], ["Ga", 0.1744, 0.8371, 0.9979], ["Ga", 0.0053, 0.0022, 0.002], ["Ga", 0.1656, 0.3323, 0.997], ["Ga", 0.3346, 0.6677, 0.007], ["Ga", 0.3404, 0.1684, 0.997], ["Ga", 0.5009, 0.5037, 0.0], ["Ga", 0.6703, 0.8342, 0.001], ["Ga", 0.5033, 0.0001, 0.9983], ["Ga", 0.6688, 0.3331, 0.0084], ["Ga", 0.8306, 0.6638, 0.9973], ["Ga", 0.8402, 0.1666, 0.9974], ["N", 0.1643, 0.6643, 0.0128], ["N", 0.339, 0.0029, 0.0139], ["N", 0.175, 0.1713, 0.0131], ["N", 0.331, 0.4979, 0.0137], ["N", 0.5019, 0.8348, 0.0146], ["N", 0.5016, 0.3364, 0.0141], ["N", 0.6678, 0.6663, 0.0143], ["N", 0.8368, 0.0016, 0.0143], ["N", 0.6727, 0.166, 0.0132], ["N", 0.8346, 0.5028, 0.0149], ["N", 0.0019, 0.8307, 0.0127], ["N", 0.0015, 0.3317, 0.0132], ["Ga", 0.1642, 0.6665, 0.0555], ["Ga", 0.3337, 0.0006, 0.055], ["Ga", 0.1685, 0.168, 0.055], ["Ga", 0.332, 0.4975, 0.0561], ["Ga", 0.5016, 0.8351, 0.0565], ["Ga", 0.4976, 0.333, 0.0562], ["Ga", 0.6676, 0.6665, 0.0555], ["Ga", 0.8342, 0.0008, 0.0557], ["Ga", 0.6678, 0.1642, 0.056], ["Ga", 0.8356, 0.503, 0.0564], ["Ga", 0.0, 0.8324, 0.0548], ["Ga", 0.0002, 0.3328, 0.0547], ["N", 0.0, 0.5, 0.0696], ["N", 0.1667, 0.8333, 0.0696], ["N", 0.0, 0.0, 0.0696], ["N", 0.1667, 0.3333, 0.0696], ["N", 0.3333, 0.6667, 0.0696], ["N", 0.3333, 0.1667, 0.0696], ["N", 0.5, 0.5, 0.0696], ["N", 0.6667, 0.8333, 0.0696], ["N", 0.5, 0.0, 0.0696], ["N", 0.6667, 0.3333, 0.0696], ["N", 0.8333, 0.6667, 0.0696], ["N", 0.8333, 0.1667, 0.0696], ["Ga", 0.0, 0.5, 0.1117], ["Ga", 0.1667, 0.8333, 0.1117], ["Ga", 0.0, 0.0, 0.1117], ["Ga", 0.1667, 0.3333, 0.1117], ["Ga", 0.3333, 0.6667, 0.1117], ["Ga", 0.3333, 0.1667, 0.1117], ["Ga", 0.5, 0.5, 0.1117], ["Ga", 0.6667, 0.8333, 0.1117], ["Ga", 0.5, 0.0, 0.1117], ["Ga", 0.6667, 0.3333, 0.1117], ["Ga", 0.8333, 0.6667, 0.1117], ["Ga", 0.8333, 0.1667, 0.1117], ["N", 0.1667, 0.6667, 0.1254], ["N", 0.3333, 1.0, 0.1254], ["N", 0.1667, 0.1667, 0.1254], ["N", 0.3333, 0.5, 0.1254], ["N", 0.5, 0.8333, 0.1254], ["N", 0.5, 0.3333, 0.1254], ["N", 0.6667, 0.6667, 0.1254], ["N", 0.8333, 1.0, 0.1254], ["N", 0.6667, 0.1667, 0.1254], ["N", 0.8333, 0.5, 0.1254], ["N", 0.0, 0.8333, 0.1254], ["N", 1.0, 0.3333, 0.1254], ["Ga", 0.1667, 0.6667, 0.1675], ["Ga", 0.3333, 1.0, 0.1675], ["Ga", 0.1667, 0.1667, 0.1675], ["Ga", 0.3333, 0.5, 0.1675], ["Ga", 0.5, 0.8333, 0.1675], ["Ga", 0.5, 0.3333, 0.1675], ["Ga", 0.6667, 0.6667, 0.1675], ["Ga", 0.8333, 1.0, 0.1675], ["Ga", 0.6667, 0.1667, 0.1675], ["Ga", 0.8333, 0.5, 0.1675], ["Ga", 0.0, 0.8333, 0.1675], ["Ga", 1.0, 0.3333, 0.1675], ["N", 0.0, 0.5, 0.1813], ["N", 0.1667, 0.8333, 0.1813], ["N", 0.0, 0.0, 0.1813], ["N", 0.1667, 0.3333, 0.1813], ["N", 0.3333, 0.6667, 0.1813], ["N", 0.3333, 0.1667, 0.1813], ["N", 0.5, 0.5, 0.1813], ["N", 0.6667, 0.8333, 0.1813], ["N", 0.5, 0.0, 0.1813], ["N", 0.6667, 0.3333, 0.1813], ["N", 0.8333, 0.6667, 0.1813], ["N", 0.8333, 0.1667, 0.1813], ["Ga", 0.0, 0.5, 0.2233], ["Ga", 0.1667, 0.8333, 0.2233], ["Ga", 0.0, 0.0, 0.2233], ["Ga", 0.1667, 0.3333, 0.2233], ["Ga", 0.3333, 0.6667, 0.2233], ["Ga", 0.3333, 0.1667, 0.2233], ["Ga", 0.5, 0.5, 0.2233], ["Ga", 0.6667, 0.8333, 0.2233], ["Ga", 0.5, 0.0, 0.2233], ["Ga", 0.6667, 0.3333, 0.2233], ["Ga", 0.8333, 0.6667, 0.2233], ["Ga", 0.8333, 0.1667, 0.2233], ["N", 0.1667, 0.6667, 0.2371], ["N", 0.3333, 1.0, 0.2371], ["N", 0.1667, 0.1667, 0.2371], ["N", 0.3333, 0.5, 0.2371], ["N", 0.5, 0.8333, 0.2371], ["N", 0.5, 0.3333, 0.2371], ["N", 0.6667, 0.6667, 0.2371], ["N", 0.8333, 1.0, 0.2371], ["N", 0.6667, 0.1667, 0.2371], ["N", 0.8333, 0.5, 0.2371], ["N", 0.0, 0.8333, 0.2371], ["N", 1.0, 0.3333, 0.2371], ["H", 0.3333, 1.0, 0.259], ["H", 0.1667, 0.1667, 0.259], ["H", 0.3333, 0.5, 0.259], ["H", 0.5, 0.8333, 0.259], ["H", 0.6667, 0.6667, 0.259], ["H", 0.6667, 0.1667, 0.259], ["H", 0.8333, 0.5, 0.259], ["H", 0.0, 0.8333, 0.259], ["H", 1.0, 0.3333, 0.259], ["N", 0.3466, 0.6692, 0.6449], ["Y", 0.7054, 0.4979, 0.8683], ["N", 0.8287, 0.1988, 0.6422], ["Y", 0.0249, 0.331, 0.7456], ["O", 0.5335, 0.3668, 0.6887], ["Ta", 0.5021, 0.8348, 0.6577], ["O", 0.0739, 0.8095, 0.7512], ["O", 0.1417, 0.5913, 0.8313], ["N", 0.856, 0.4532, 0.8974], ["O", 0.9686, 0.3083, 0.8501], ["O", 0.4917, 0.0287, 0.7329], ["O", 0.789, 0.0215, 0.6906], ["Y", 0.3901, 0.6355, 0.7546], ["O", 0.2905, 0.4597, 0.8967], ["O", 0.6834, 0.3517, 0.6427], ["O", 0.4292, 0.3497, 0.751], ["Y", 0.1702, 0.7666, 0.8617], ["Y", 0.5087, 0.2403, 0.7274], ["O", 0.4023, 0.8178, 0.8596], ["O", 0.8404, 0.5125, 0.6864], ["N", 0.5186, 0.0057, 0.9583], ["Y", 0.1927, 0.5066, 0.6781], ["N", 0.0262, 0.7829, 0.8212], ["O", 0.2811, 0.9879, 0.8424], ["O", 0.2346, 0.483, 0.7208], ["Y", 0.0034, 0.8306, 0.9389], ["O", 0.9773, 0.2596, 0.9052], ["O", 0.5191, 0.7542, 0.9109], ["Ta", 0.5159, 0.7937, 0.8256], ["O", 0.1608, 0.165, 0.91], ["O", 0.692, 0.4681, 0.7372], ["N", 0.9658, 0.0102, 0.65], ["O", 0.1407, 0.671, 0.6905], ["O", 0.6594, 0.8284, 0.9627], ["Y", 0.266, 0.8616, 0.7202], ["Ta", 0.8005, 0.3291, 0.6707], ["N", 0.813, 0.6478, 0.9567], ["O", 0.2546, 0.0574, 0.7257], ["O", 0.0215, 0.0135, 0.9623], ["Y", 0.1292, 0.6866, 0.7876], ["N", 0.7095, 0.6867, 0.6926], ["Ta", 0.9513, 0.1676, 0.6642], ["Y", 0.36, 0.3407, 0.9303], ["O", 0.5887, 0.4665, 0.9084], ["N", 0.677, 0.1184, 0.8931], ["O", 0.1498, 0.8187, 0.6394], ["O", 0.5329, 0.5153, 0.6411], ["Y", 0.1255, 0.2592, 0.8697], ["O", 0.4743, 0.5315, 0.7861], ["Y", 0.643, 0.6692, 0.9347], ["Y", 0.7909, 0.0114, 0.7862], ["Y", 0.274, 0.3131, 0.7842], ["O", 0.4856, 0.8435, 0.6975], ["O", 0.3865, 0.7377, 0.7971], ["Y", 0.6685, 0.9812, 0.9302], ["O", 0.7619, 0.677, 0.7701], ["O", 0.0359, 0.8149, 0.8921], ["O", 0.4807, 0.5077, 0.9612], ["Ta", 0.6036, 0.4725, 0.7726], ["O", 0.7891, 0.7227, 0.8579], ["N", 0.3822, 0.1844, 0.9571], ["N", 0.0349, 0.0393, 0.8509], ["N", 0.6961, 0.297, 0.8483], ["Ta", 0.3793, 0.6535, 0.8849], ["N", 0.1982, 0.8567, 0.9578], ["O", 0.8392, 0.6485, 0.6415], ["N", 0.153, 0.3214, 0.9559], ["O", 0.472, 0.6354, 0.8526], ["O", 0.1299, 0.3167, 0.6461], ["Ta", 0.8573, 0.8782, 0.688], ["O", 0.2092, 0.3528, 0.828], ["Ta", 0.753, 0.3756, 0.8082], ["O", 0.6601, 0.8372, 0.6418], ["O", 0.3701, 0.0058, 0.901], ["Ta", 0.0679, 0.4022, 0.8142], ["Ta", 0.13, 0.9846, 0.8216], ["O", 0.6783, 0.2039, 0.6963], ["Y", 0.8646, 0.6761, 0.7295], ["N", 0.6043, 0.2959, 0.7821], ["Ta", 0.0192, 0.153, 0.9368], ["Ta", 0.6464, 0.008, 0.7239], ["Y", 0.0793, 0.4703, 0.9254], ["Ta", 0.1032, 0.0124, 0.751], ["O", 0.9607, 0.2232, 0.7943], ["N", 0.7251, 0.5309, 0.8149], ["N", 0.9402, 0.4559, 0.79], ["Y", 0.755, 0.4317, 0.9394], ["O", 0.9666, 0.3215, 0.6915], ["O", 0.616, 0.8697, 0.7501], ["N", 0.9219, 0.9212, 0.7254], ["O", 0.1062, 0.1898, 0.749], ["O", 0.2573, 0.7226, 0.7501], ["O", 0.85, 0.1345, 0.958], ["Ta", 0.0188, 0.682, 0.6631], ["Ta", 0.8206, 0.2837, 0.8779], ["O", 0.9446, 0.9308, 0.7889], ["O", 0.1882, 0.4635, 0.7785], ["Ta", 0.3651, 0.0119, 0.9412], ["O", 0.7959, 0.1434, 0.7455], ["N", 0.8625, 0.929, 0.9114], ["Y", 0.5062, 0.0597, 0.8597], ["N", 0.6915, 0.8091, 0.8139], ["N", 0.2185, 0.0844, 0.787], ["O", 0.6047, 0.9933, 0.8237], ["O", 0.2091, 0.6519, 0.8967], ["Ta", 0.9249, 0.8862, 0.8771], ["O", 0.997, 0.5041, 0.6438], ["Ta", 0.8203, 0.7439, 0.8092], ["O", 0.9947, 0.8039, 0.6875], ["O", 0.4917, 0.9838, 0.6412], ["N", 0.9451, 0.4606, 0.9592], ["Ta", 0.6568, 0.5217, 0.6692]]}, "definitions": "The barrier for holes is the channel's valence edge less the insulator's, and that for electrons is the insulator's conduction edge less the channel's. By our own rule, the glass's valence edge passes over one filled level for every 20 anions, which in oxides usually puts it 0.2 to 0.7 eV under the highest, and with nitrogen can put it further. Its conduction edge passes over up to as many empty levels that are spread over fewer than ten atoms.", "run_times": ["r²SCAN and HSE06 on the channel's crystal (4 atoms): 11 s on 16 vCPUs (Intel Xeon).", "melt, quench and vibrations of the glass with PET-MAD, 6 runs (104 atoms): 2,292 to 4,140 s each on 4 vCPUs (AMD EPYC).", "r²SCAN relaxation of the glass in the DFT code, 6 runs (104 atoms): 187 to 1,964 s each on 16 vCPUs (AMD EPYC, Intel Xeon).", "levels of the glass in the DFT code, once with HSE06 and twice with dielectric-dependent PBE0, 6 runs (104 atoms): 296 to 959 s each on 16 vCPUs (AMD EPYC, Intel Xeon).", "melt and quench of the insulator on the channel with PET-MAD, 10 runs (280 atoms): 1,404 to 2,167 s each on 16 vCPUs (AMD EPYC).", "r²SCAN relaxation of the stack in the DFT code, 10 runs (370 atoms): 346 to 1,649 s each on 16 vCPUs (AMD EPYC, Intel Xeon)."]}